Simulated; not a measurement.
{"formula": "K3TmV2O8", "space_group": "P-3m1", "property": "band gap under pressure", "method": {"name": "r²SCAN, from cells of slightly less and more volume with the shape and atoms relaxed, at 0 K", "program": "our DFT code", "known_error": "In our tests of r²SCAN on nine mostly stiff crystals without moments, the gap's dE/d ln V was on average 1.0 eV from the measured one and its dE/dP 7 meV per GPa, though a soft crystal's error per GPa can be many times that; none of those tests used our PAW files with 4f in the core."}, "notes": ["With 4f held in the core, the band edges are those of the other electrons, and the real crystal may have a 4f level between them.", "The remaining notes are on the crystal's structure and ground state.", "Tm is calculated as trivalent, with its 4f electrons held in the core, so their moment and levels are left out. Its PAW file is pslibrary's, regenerated with an added f projector that was set by agreement with VASP.", "Tm's empty 4f level may really lie below the conduction band, and narrow the gap.", "The gap in r²SCAN is usually too narrow, unless a real 4f level lies inside it."], "caution": "Some of these results are doubtful; see the notes after them.", "values": {"gap_slope_with_pressure_meV_per_GPa": 8.5, "gap_slope_with_log_volume_eV": -0.43, "least_direct_gap_slope_with_log_volume_eV": -0.42, "hydrostatic_bulk_modulus_GPa": 50.7}, "structure": {"cell": {"a": 5.872, "c": 7.491}, "sites": [["K", "1a", 0, 0, 0], ["K", "2d", "1/3", "2/3", 0.3179], ["Tm", "1b", 0, 0, 0.5], ["V", "2d", "1/3", "2/3", 0.7579], ["O", "2d", "1/3", "2/3", 0.9774], ["O", "6i", 0.1738, 0.8262, 0.6758]], "relaxed_in": "r²SCAN", "starting_structure": "a measured one from the Crystallography Open Database"}, "ground_state": {"method": "r²SCAN", "program": "our DFT code", "energy_above_hull_meV_per_atom": 0, "band_gap_eV": 3.79, "magnetic_order_without_4f_moments": "none"}, "notes_on_the_results": {"notes": ["With 2% less and more volume (steps of 0.02 in ln V), and the shape and atoms relaxed, the pressure changes by +1.07 and −0.96 GPa, which is a bulk modulus of 50.7 GPa. Each 1% of volume changes a by 0.27% and c by 0.47%.", "The r²SCAN gap changes by +9 meV when squeezed and by −8 meV when stretched, so dE/d ln V is −0.43 eV and dE/dP is 8.5 meV per GPa.", "The least direct gap changes by +9 meV when squeezed and by −8 meV when stretched, so its dE/d ln V is −0.42 eV and its dE/dP is 8.3 meV per GPa.", "A slope of under 1 eV in the volume is within the method's error, so even its sign is unsure."]}, "run_times": {"this_property": ["Our DFT code, r²SCAN relaxation in a fixed cell, 7 runs (14 atoms, 240 k-points): from 8 s (1 step) to 16 s (5 steps) on 16 vCPUs (AMD EPYC), summing to 77 s.", "Our DFT code, r²SCAN single point with band energies, 3 runs (14 atoms, 48 k-points, bands at 36 k-points): 13 to 15 s each on 4 vCPUs (AMD EPYC), summing to 42 s.", "Together these used 23 vCPU-minutes."]}}